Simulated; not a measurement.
{"formula": "Al(IO3)3", "space_group": "P6_3", "property": "surface energy and band edges", "of": {"face": "(1 1 -2 0)", "termination": "half a plane of Al, with O at 0.15 Å beneath it as cut"}, "method": {"name": "r²SCAN on a slab, with HSE06 for the band edges that are marked so", "program": "dft", "known_error": "In our tests on ten faces, ionisation energies were on average 0.4 eV off in HSE06 and 0.8 in r²SCAN, and up to 1.1 and 1.7 too low (MgO), and seven faces' affinities 0.3 and 0.4 eV off on average, and up to 0.9 and 1.2; the surface energy is untested."}, "notes": ["The band edges are the crystal's own, and leave out the face's states in the gap.", "The cut leaves half of one plane on each side, and a face that ends in a whole plane can have very different values.", "The cut breaks 7.3 Al–O (1.90 to 1.91 Å) bonds per nm², for the two new faces together.", "The slab is bare and stoichiometric. A learned potential (PET-OMat) chose its cut and starting positions, from which r²SCAN relaxed it, with its middle held. A reconstruction may have been missed.", "The values leave out spin–orbit coupling.", "The remaining notes are on the crystal's structure and ground state.", "The gap in r²SCAN is typically 20 to 30% too narrow, by our tests."], "caution": "Some of these results are doubtful; see the notes after them.", "values": {"surface_energy_J_per_m2": 0.65, "ionisation_energy_eV": 8.07, "electron_affinity_eV": 4.07, "ionisation_energy_hse06_eV": 8.79, "electron_affinity_hse06_eV": 3.85, "gap_at_face_eV": 2.96, "filled_surface_states_above_valence_top_eV": 0.41, "empty_surface_states_below_conduction_bottom_eV": 0.63, "tensile_surface_stress_averaged_over_directions_N_per_m": 0.3, "outer_atoms_move_out_from_slab_middle_A": {"Al": -1.24}}, "structure": {"cell": {"a": 9.018, "c": 5.25}, "sites": [["Al", "2b", "1/3", "2/3", 0], ["I", "6c", 0.0226, 0.3355, 0.6416], ["O", "6c", 0.0423, 0.2161, 0.8982], ["O", "6c", 0.132, 0.5498, 0.7941], ["O", "6c", 0.1935, 0.7103, 0.2218]], "relaxed_in": "r²SCAN", "starting_structure": "a calculated one from the Materials Project", "slab": {"atoms": 130, "thickness_A": 22.5, "surface_cell": {"a": 5.25, "b": 15.62, "gamma": 90.0}}}, "ground_state": {"method": "r²SCAN", "program": "dft", "energy_above_hull_meV_per_atom": 0, "magnetic_order": "none"}, "notes_on_the_results": {"notes": ["Relaxing forms new Al–O bonds of 1.91 Å in place of severed ones.", "It moves O atoms by up to 2.1 Å, so the values are of a face that has rearranged, and may no longer end as it was cut.", "Another cut of this face gives 0.57 J/m².", "The remaining notes are on the crystal's structure and ground state.", "An estimate puts this formula's other structure higher. It rests on a stored DFT result in the DFT code's r²SCAN+rVV10, shifted by a fit to the scale of the DFT code's r²SCAN. Only the shift depends on a structure that a learned potential relaxed."]}, "run_times": {"this_property": ["The learned potential PET-OMat, first guess at the structure, which DFT may not use (26 atoms): 10 s on 4 vCPUs (Intel Xeon).", "The learned potential PET-OMat, screening and relaxations of candidate slabs, 5 runs: from 2.8 min (at most 128 atoms, 1 face) to 14 min (at most 200 atoms, 5 faces) on 16 vCPUs (AMD EPYC), summing to 33 min.", "r²SCAN relaxation in a fixed cell (52 atoms, 8 k-points, cell with vacuum, 8 steps): 2.8 min on 4 vCPUs (Intel Xeon 6975P-C).", "r²SCAN relaxation in a fixed cell (78 atoms, 8 k-points, cell with vacuum, 7 steps): 6 s on one H100 GPU.", "r²SCAN single point (52 atoms, 12 k-points, cell with vacuum): 4 s on one H100 GPU.", "r²SCAN single point, 4 runs: from 13 s (26 atoms, 48 k-points) to 2.4 min (78 atoms, 8 k-points, cell with vacuum) on 4 vCPUs, summing to 3.4 min.", "r²SCAN relaxation in a fixed cell, 4 runs (8 k-points, cell with vacuum): from 34 s (78 atoms, 7 steps) to 2.9 min (130 atoms, 8 steps) on 16 vCPUs, summing to 6.6 min.", "r²SCAN single point, 13 runs: from 8 s (52 atoms, 6 k-points, cell with vacuum) to 58 min (156 atoms, 36 k-points, cell with vacuum) on 16 vCPUs, summing to 71 min.", "r²SCAN single point (26 atoms, 45 k-points): 19 s on 4 vCPUs (Intel Xeon).", "r²SCAN single point with band energies, 3 runs (bands at 18 k-points, cell with vacuum): from 2.3 min (78 atoms, 12 k-points) to 5.2 min (130 atoms, 8 k-points) on 16 vCPUs, summing to 9.8 min.", "r²SCAN single point with band energies, 2 runs (26 atoms, bands at 1 k-point): 12 s (16 k-points) and 19 s (36 k-points) on 4 vCPUs (Intel Xeon).", "HSE06 single point with band energies (26 atoms, 16 k-points, bands at 2 k-points): 33 s on 16 vCPUs (AMD EPYC).", "HSE06 single point, 3 runs (cell with vacuum): from 54 s (52 atoms, 6 k-points) to 1.7 min (78 atoms, 3 k-points) on 16 vCPUs (AMD EPYC), summing to 3.8 min.", "Together these used 33 vCPU-hours and 10 s of an H100.", "These runs were for 5 cuts of its faces together."]}}